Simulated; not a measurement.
{"formula": "Sc2MoO6", "space_group": "P4_2/mnm", "property": "surface energy and band edges", "of": {"face": "(1 0 0)", "termination": "O, with 2 O at 0.11 Å beneath it as cut"}, "method": {"name": "r²SCAN on a slab, with HSE06 for the band edges that are marked so", "program": "dft", "known_error": "In our tests on ten faces, ionisation energies were on average 0.4 eV off in HSE06 and 0.8 in r²SCAN, and up to 1.1 and 1.7 too low (MgO), and seven faces' affinities 0.3 and 0.4 eV off on average, and up to 0.9 and 1.2; the surface energy is untested."}, "notes": ["The cut breaks 9.0 Sc–O (2.09 Å) and 4.5 Mo–O (1.93 Å) bonds per nm², for the two new faces together.", "The slab is bare and stoichiometric. A learned potential (PET-OMat) chose its cut and starting positions, from which r²SCAN relaxed it, with its middle held. A reconstruction may have been missed.", "The remaining notes are on the crystal's structure and ground state.", "The gap in r²SCAN is typically 20 to 30% too narrow, by our tests."], "structure": {"cell": {"a": 4.752, "c": 9.309}, "sites": [["Sc", "4e", 0, 0, 0.3333], ["Mo", "2a", 0, 0, 0], ["O", "4f", 0.2875, 0.2875, 0], ["O", "8j", 0.3101, 0.3101, 0.3472]], "relaxed_in": "r²SCAN", "starting_structure": "a calculated one from the Alexandria database", "slab": {"atoms": 90, "thickness_A": 23.8, "surface_cell": {"a": 4.75, "b": 9.31, "gamma": 90.0}}}, "values": {"surface_energy_J_per_m2": 0.99, "ionisation_energy_eV": 7.72, "electron_affinity_eV": 5.59, "ionisation_energy_hse06_eV": 8.49, "electron_affinity_hse06_eV": 5.41, "gap_at_face_eV": 2.13, "tensile_surface_stress_averaged_over_directions_N_per_m": 0.1, "outer_atoms_move_out_from_slab_middle_A": {"O": 0.03}}, "ground_state": {"method": "r²SCAN", "program": "dft", "energy_above_hull_meV_per_atom": 50, "magnetic_order": "none"}, "run_times": {"this_property": ["The learned potential PET-OMat, first guess at the structure, which DFT may not use (18 atoms): 20 s on 4 vCPUs (Intel Xeon).", "The learned potential PET-OMat, screening and relaxations of candidate slabs, 3 runs (at most 128 atoms): from 2.0 min (1 face) to 8.1 min (13 faces) on 16 vCPUs, summing to 14 min.", "r²SCAN relaxation in a fixed cell, 2 runs (72 atoms, 6 k-points, cell with vacuum): 19 s (6 steps) and 32 s (8 steps) on 16 vCPUs (AMD EPYC).", "r²SCAN single point, 3 runs: from 12 s (18 atoms, 90 k-points) to 64 s (72 atoms, 9 k-points, cell with vacuum) on 4 vCPUs, summing to 1.7 min.", "r²SCAN single point (72 atoms, 9 k-points, cell with vacuum): 27 s on 16 vCPUs (AMD EPYC).", "r²SCAN relaxation in a fixed cell, 6 runs (cell with vacuum): from 25 s (54 atoms, 8 k-points, 6 steps) to 48 s (90 atoms, 8 k-points, 9 steps) on 16 vCPUs (AMD EPYC), summing to 4.0 min.", "r²SCAN single point, 6 runs (cell with vacuum): from 15 s (54 atoms, 10 k-points) to 31 s (90 atoms, 15 k-points) on 16 vCPUs (AMD EPYC), summing to 2.4 min.", "r²SCAN single point, 5 runs: from 13 s (18 atoms, 60 k-points) to 39 s (72 atoms, 4 k-points, cell with vacuum) on 4 vCPUs (AMD EPYC), summing to 2.6 min.", "r²SCAN single point with band energies, 4 runs (cell with vacuum): from 51 s (90 atoms, 10 k-points, bands at 18 k-points) to 74 s (90 atoms, 15 k-points, bands at 18 k-points) on 16 vCPUs (AMD EPYC), summing to 4.1 min.", "r²SCAN single point with band energies (18 atoms, 75 k-points, bands at 1 k-point): 6 s on 4 vCPUs (AMD EPYC).", "HSE06 single point with band energies (18 atoms, 75 k-points, bands at 3 k-points): 17 s on 16 vCPUs (AMD EPYC).", "HSE06 single point, 4 runs (cell with vacuum): from 80 s (54 atoms, 6 k-points) to 1.9 min (72 atoms, 4 k-points) on 16 vCPUs (AMD EPYC), summing to 6.2 min.", "Together these used 8.8 vCPU-hours.", "These runs were for 4 cuts of its faces together."]}}